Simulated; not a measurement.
{"formula": "Eu3Ga2As4", "space_group": "C2/c", "property": "orbital make-up of the electronic states", "method": {"name": "r²SCAN+rVV10, with Löwdin's projections of the states", "program": "our DFT code", "known_error": "In our tests on 61 crystals, our DFT code and VASP agreed within 0.05 eV on a centre and 1 point on a share nine times in ten, but another choice of orbitals often changes a share by 10 to 60% of itself, and typically moves a centre by 0.1 eV, or by 0.3 for an early metal's d and 0.7 for a metal's p."}, "notes": ["Our DFT code projects the states on free atoms' orbitals, made orthogonal by Löwdin's method, and our own script averages over energy, so counts and shares are approximate.", "A shell's centre is the mean energy of the middle 80% of its filled states, over all its element's atoms, and its marks are the means around their 10% and 90% points. Its count includes its share of the bonds, so a formally empty shell has one too.", "Energies are from the Fermi level, and states are counted down to −12 eV, or −17 for Eu 5d, Ga 4s, Ga 4p, As 4s and As 4p. A shell may have gaps between its marks, so its centre is a mean and needn't be a level. Weight in a distant band can pull a mark far out, and the centre too.", "Densities of states are of both spins, and are converged to about 5%, except beside narrow peaks and in dips. Those at the Fermi level are averaged over about 0.1 eV, so beside a steep edge they take in its tail.", "The rest of the states lies in shells that aren't named, such as most elements' outer s, or in no orbital, as between the atoms. Most metals' empty p shells aren't projected on, so their neighbours' counts and shares take in part of that weight.", "The d shell of Eu is wide enough to take in part of the neighbours' states, so its weight in the filled states and at the Fermi level can be too high.", "These states are calculated without spin–orbit coupling, which would split Eu 4f.", "The remaining notes are on the crystal's structure and ground state.", "r²SCAN can make the volume of a compound of divalent Eu 5% too small."], "caution": "The crystal's structure or ground state is in some doubt; see the notes after the results.", "structure": {"cell": {"a": 13.216, "b": 10.342, "c": 6.653, "beta": 91.5}, "sites": [["Eu", "4e", 0, 0.101, 0.25], ["Eu", "8f", 0.1215, 0.3748, 0.9745], ["Ga", "8f", 0.2037, 0.1212, 0.5868], ["As", "8f", 0.1134, 0.3269, 0.4773], ["As", "8f", 0.1538, 0.0887, 0.9359]], "relaxed_in": "r²SCAN+rVV10", "starting_structure": "a calculated one from the Materials Project"}, "values": {"filled_shells": {"Eu 5d": {"electrons_per_atom": 1.4, "centre_eV": null, "lower_mark_eV": null, "upper_mark_eV": -1.5}, "Eu 4f": {"electrons_per_atom": 6.9, "centre_eV": -0.45, "lower_mark_eV": -0.5, "upper_mark_eV": -0.3}, "Ga 4s": {"electrons_per_atom": 1.0, "centre_eV": -7.96, "lower_mark_eV": -12.6, "upper_mark_eV": -4.9}, "Ga 4p": {"electrons_per_atom": 1.8, "centre_eV": null, "lower_mark_eV": null, "upper_mark_eV": -2.5}, "As 4s": {"electrons_per_atom": 1.4, "centre_eV": -11.37, "lower_mark_eV": -12.6, "upper_mark_eV": -7.7}, "As 4p": {"electrons_per_atom": 3.7, "centre_eV": -3.19, "lower_mark_eV": -5.9, "upper_mark_eV": -1.9}}, "states_at_the_fermi_level_per_eV_per_atom": 0.069, "mean_states_per_eV_per_atom_in_ranges_from_the_fermi_level": {"−1.5 to 0 eV": 1.58, "−0.3 to 0 eV": 0.45, "0 to 0.3 eV": 0.18, "0 to 1.5 eV": 0.46}, "shares_at_the_fermi_level_percent": {"Eu 5d": 38, "Eu 4f": 33, "As 4p": 13, "Ga 4s": 8, "Ga 4p": 4, "As 4s": 1, "the rest": 4}, "states_at_the_fermi_level_per_eV_per_atom_of_its_element": {"Eu 5d": 0.078, "Eu 4f": 0.067, "Ga 4s": 0.024, "Ga 4p": 0.012, "As 4s": 0.002, "As 4p": 0.02}}, "ground_state": {"method": "r²SCAN+rVV10", "program": "our DFT code", "energy_above_hull_meV_per_atom": 31, "magnetic_order": "ferromagnetic"}, "notes_on_the_results": {"notes": ["Part of Eu 5d lies far down, among the s bands, which pull its lower mark down to −11.6 eV, and can pull its centre too, which comes out at −4.27 eV, so neither is given as a value.", "Part of Ga 4p lies far down, among the s bands, which pull its lower mark down to −11.6 eV, and can pull its centre too, which comes out at −5.55 eV, so neither is given as a value.", "Within 1.5 eV of the Fermi level the density of states, per eV and atom and averaged over about 0.1 eV, is highest (8.96) at −0.45 eV. It stays above half of that from −0.58 to −0.33 eV. Unaveraged, it is under 0.002, as in a gap or a very light band, from about −0.91 to −0.61 eV.", "The remaining notes are on the crystal's structure and ground state.", "r²SCAN puts europium's filled 4f states too high, which often closes a gap, and then makes its magnetic order unreliable. In that functional the crystal's electrons nearly fill whole bands, so the real one may well be a semiconductor.", "r²SCAN+rVV10 can choose the wrong magnetic order in a metal."]}, "run_times": {"this_property": ["Our DFT code, r²SCAN+rVV10 single point with density of states (18 atoms, 150 k-points, 640-point k-mesh for the density of states, spin-polarised): 8.4 min on 16 vCPUs (Intel Xeon)."]}}